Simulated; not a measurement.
{"formula": "AgReO4", "space_group": "I4_1/a", "property": "spin–orbit splittings at the band edges", "method": {"name": "r²SCAN with spin–orbit coupling", "program": "dft", "known_error": "In our tests on 11 semiconductors with no atom heavier than tellurium, r²SCAN's split-off energies were typically 5% under the measured ones (in Carrier and Wei, arXiv:cond-mat/0403409), while its gaps are usually too narrow, and its spin splittings have had only one test against measurement (Sakano et al., arXiv:1205.3005)."}, "notes": ["The bands, and so the gap, were made self-consistent with spin–orbit coupling, with no atom moved.", "The crystal has an inversion, which with time reversal keeps every level twofold, so no band's spins are split.", "Coordinates of k are in the reciprocal axes of the conventional cell.", "The remaining notes are on the crystal's structure and ground state.", "r²SCAN puts Cu's and Ag's filled d levels too high, so such a compound's gap is typically 0.8 to 1.5 eV too narrow, and can close."], "structure": {"origin_choice": 2, "cell": {"a": 5.366, "c": 11.583}, "sites": [["Ag", "4a", 0, 0.25, 0.125], ["Re", "4b", 0, 0.25, 0.625], ["O", "16f", 0.1361, 0.02, 0.7097]], "relaxed_in": "r²SCAN", "starting_structure": "a measured one from the Crystallography Open Database"}, "values": {"r²SCAN_gap_without_the_coupling_eV": 2.45, "r²SCAN_gap_with_the_coupling_eV": 2.37, "valence_top_at": "near k = (0.17, 0.33, 0)", "conduction_bottom_at": "near k = (0, 0, 0.58)", "valence_spin_splitting_meV": 0, "valence_spin_splitting_coefficient_α_eV_Å": 0, "conduction_spin_splitting_meV": 0, "conduction_spin_splitting_coefficient_α_eV_Å": 0}, "ground_state": {"method": "r²SCAN", "program": "dft", "energy_above_hull_meV_per_atom": 0, "magnetic_order": "none"}, "notes_on_the_results": {"notes": ["Without the coupling, neither edge is a threefold level that lies clear of the other bands, so no split-off energy is given."]}, "run_times": {"this_property": ["r²SCAN+SOC single point with band energies (12 atoms, 75 k-points, with a search for the band edges over many further k-points): 9 s on 16 vCPUs (AMD EPYC)."]}}